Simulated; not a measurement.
{"formula": "Ag4Zn2Ga5", "space_group": "C2/m", "property": "relaxed structure and formation energy", "method": {"name": "r²SCAN", "program": "dft", "known_error": "On alloys and other crystals with few anions or none in our tests, it missed measured formation enthalpies by 0.05 eV per atom and volumes by 1.5% on average. Its competing phases and elements may have used any of our builds. Put on one zero, their energies agreed within 0.13 meV per atom in nine of ten, but about one magnetic run in fifty ended in another state."}, "notes": ["A learned potential took the relaxation's first steps, and DFT finished it. No distortion of lower symmetry was looked for, except any that an order of spins or orbitals brings, so the crystal may be unstable against one.", "The hull is built from a list of measured and predicted phases of these elements, in the same method. Most of those were relaxed by a learned potential and then loosely by DFT, which in a few left the potential's cell as it was.", "In our tests the cohesive energies of 22 transition metals missed by 0.4 eV per atom on average, and a compound carries its elements' errors in proportion.", "The states at the Fermi level are averaged over about 0.1 eV.", "A label such as Ag1 counts that element's sites, in the structure's order.", "The formation energy is relative to fcc Ag, hcp Zn and α-Ga.", "Our list of phases has no other structure of this formula, so none was compared."], "values": {"formation_energy_eV_per_atom": 0.043, "energy_above_hull_meV_per_atom": 69, "cohesive_energy_eV_per_atom": 2.56, "band_gap_eV": 0.0, "states_at_fermi_level_per_eV_per_atom": 0.28, "unenhanced_sommerfeld_coefficient_mJ_per_K2_per_mol_of_atoms": 0.66, "density_g_per_cm3": 8.25, "volume_Å3_per_atom": 16.67, "magnetic_order": "none", "dimensions_of_bonding": 3, "is_polar": false, "nearest_neighbours_Å": {"Ga–Ga": 2.71, "Ag–Zn": 2.73, "Zn–Ga": 2.73, "Ag–Ga": 2.76}, "neighbours": {"Ag1": "5 Ga (2 at 2.77, 2 at 2.80 and 1 at 2.82 Å), 1 Zn at 2.84 Å and 6 Ag (2 at 2.95, 2 at 2.97 and 2 at 3.01 Å) [cuboctahedron]", "Ag2": "4 Zn (2 at 2.73 and 2 at 2.93 Å), 3 Ga (1 at 2.76 and 2 at 2.77 Å) and 5 Ag (1 at 2.81, 2 at 2.95 and 2 at 2.97 Å) [cuboctahedron]", "Zn": "5 Ga (1 at 2.73, 2 at 2.75 and 2 at 2.98 Å), 5 Ag (2 at 2.73, 1 at 2.84 and 2 at 2.93 Å) and 2 Zn at 2.95 Å [cuboctahedron]", "Ga1": "2 Zn at 2.73 Å, 4 Ag at 2.77 Å and 6 Ga (4 at 2.94 and 2 at 2.95 Å) [cuboctahedron]", "Ga2": "7 Ga at 2.71 to 3.13 Å, 3 Ag (2 at 2.77 and 1 at 2.82 Å) and 2 Zn at 2.98 Å [cuboctahedron]", "Ga3": "7 Ga at 2.71 to 3.13 Å, 2 Zn at 2.75 Å and 3 Ag (1 at 2.76 and 2 at 2.80 Å) [cuboctahedron]"}, "lowest_mixture_of_other_formulas": [{"formula": "Ag4ZnGa", "space_group": "Pnma", "share_of_atoms": 0.397, "formation_energy_eV_per_atom": -0.036, "structure_is_from": "Alexandria"}, {"formula": "Ga", "share_of_atoms": 0.388}, {"formula": "Ag6Zn7", "space_group": "R-3m", "share_of_atoms": 0.215, "formation_energy_eV_per_atom": -0.052, "structure_is_from": "Alexandria"}], "energy_above_that_mixture_meV_per_atom": 69}, "structure": {"cell": {"a": 19.579, "b": 2.947, "c": 6.511, "beta": 102.54}, "sites": [["Ag", "4i", 0.1813, 0, 0.4498], ["Ag", "4i", 0.4536, 0, 0.6369], ["Zn", "4i", 0.0864, 0, 0.7224], ["Ga", "2a", 0, 0, 0], ["Ga", "4i", 0.2779, 0, 0.1847], ["Ga", "4i", 0.3666, 0, 0.9187]], "relaxed_in": "r²SCAN", "before_relaxation": {"source": "a calculated one from the Alexandria database", "space_group": "C2/m", "cell": {"a": 20.082, "b": 2.973, "c": 6.557, "beta": 102.74}, "sites": [["Ag", "4i", 0.1811, 0, 0.4498], ["Ag", "4i", 0.4533, 0, 0.6361], ["Zn", "4i", 0.0867, 0, 0.7231], ["Ga", "2a", 0, 0, 0], ["Ga", "4i", 0.276, 0, 0.1837], ["Ga", "4i", 0.3677, 0, 0.92]]}}, "notes_on_the_results": {"notes": ["The relaxed crystal is itself among the listed phases, one from Alexandria.", "No lower state came from starting with parallel spins."]}, "run_times": {"relaxation_and_ground_state": ["The learned potential PET-MAD, first guess at the structure, which DFT may not use (11 atoms): 11 s on 4 vCPUs (AMD EPYC).", "r²SCAN single point, 2 runs (11 atoms): 35 s (60 k-points, spin-polarised) and 35 s (192 k-points, light settings) on 4 vCPUs (Intel Xeon).", "r²SCAN single point, 3 runs (11 atoms): from 9 s (192 k-points, spin-polarised, light settings) to 14 s (480 k-points) on 16 vCPUs (Intel Xeon), summing to 35 s.", "r²SCAN relaxation, 2 runs (11 atoms, 7 steps): 19 s (225 k-points) and 41 s (480 k-points) on 16 vCPUs (Intel Xeon).", "r²SCAN single point with band energies (11 atoms, 270 k-points, bands at 366 k-points): 49 s on 16 vCPUs (Intel Xeon).", "Together these used 44 vCPU-minutes."]}}